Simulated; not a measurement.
{"formula": "Fe2PaF11", "space_group": "Ibam", "property": "magnetic ground state among collinear orders", "method": {"name": "r²SCAN+U (U = 2.5 eV on Fe)", "program": "dft", "known_error": "On oxides and halides with a U in our tests, it told rightly whether a magnet has a net moment or is an antiferromagnet in 158 of 184, missed measured ordered moments by 0.3 μB on average, and gave an order to 10 of 11 that really have none."}, "notes": ["The moments are spins alone, and a site's is that within a sphere whose radius is about 0.4 of its atom's shortest bond.", "A label such as F3 counts that element's sites, in the structure's order.", "The values with spin–orbit coupling rest on a further run, with no atom moved and the spins started along c. All the others leave it out.", "Few compounds of Pa have been made, so a missing competing phase is likelier than usual.", "In our tests on five chlorides and bromides, the gap in r²SCAN with a U was up to 1.5 eV too narrow. We have tested no fluoride, whose gap may be several eV too narrow."], "caution": "Some of these results are doubtful; see the notes after them.", "values": {"magnetic_order": "antiferromagnetic", "kind_of_order_is_decided_in_this_method": true, "net_moment_μB_per_formula_unit": 0.0, "site_moments_μB": {"Fe": [4.09, -4.09], "F3": [0.06, -0.06], "F4": [0.05, -0.05]}, "with_spin_orbit": {"sizes_of_spin_moments_μB": {"Fe": 4.08}}, "without_it_on_the_same_k_points": {"sizes_of_spin_moments_μB": {"Fe": 4.09}}, "list_of_orders": [{"order": "spins opposed in all of the Fe–Fe pairs at 3.87 Å, all at 3.89 Å and all at 5.72 Å", "energy_meV_per_magnetic_atom": -82}, {"order": "the ground state's order (spins opposed in all of the Fe–Fe pairs at 3.87 Å, all at 3.89 Å and none at 5.72 Å)", "energy_meV_per_magnetic_atom": -82}, {"order": "spins opposed in all of the Fe–Fe pairs at 3.87 Å, none at 3.89 Å and none at 5.72 Å", "energy_meV_per_magnetic_atom": -53}, {"order": "spins opposed in all of the Fe–Fe pairs at 3.87 Å, none at 3.89 Å and all at 5.72 Å", "energy_meV_per_magnetic_atom": -53}, {"order": "parallel spins", "energy_meV_per_magnetic_atom": 0}]}, "structure": {"cell": {"a": 7.234, "b": 9.502, "c": 10.853}, "sites": [["Fe", "8j", 0.1259, 0.3201, 0], ["Pa", "4a", 0, 0, 0.25], ["F", "4d", 0.5, 0, 0], ["F", "8j", 0.1368, 0.7272, 0], ["F", "16k", 0.0979, 0.186, 0.145], ["F", "16k", 0.231, 0.0677, 0.3663]], "relaxed_in": "r²SCAN+U (U = 2.5 eV on Fe)", "starting_structure": "a calculated one from the Alexandria database"}, "ground_state": {"method": "r²SCAN+U", "program": "dft", "energy_above_hull_meV_per_atom": 91}, "notes_on_the_results": {"notes": ["By their coarse meshes of k-points, the list's energies can be several meV off.", "Spins are opposed in all of the Fe–Fe pairs at 3.85 Å and in all at 3.87 Å. The spins form alternating (010) layers, 1.3 to 3.4 Å apart. The pairs that F bridges at over 140° are Fe–F–Fe at 3.85 Å (166°) and 3.87 Å (180°), all opposed.", "This is the lowest state found from ten collinear starts. The list's distances and energies, per Fe, are from rougher runs with fewer k-points, on the structure relaxed from parallel spins. With the two compared states relaxed and with the full k-points, this state lies 84 meV per Fe below parallel spins. The order that is lowest in the list has no final run to set against this one, so the pattern of the opposed spins is in doubt. The list leaves out further states, from −42 up."]}}